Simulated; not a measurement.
{"formula": "Bi12TiO20", "space_group": "I23", "property": "the elastic constants, and the bulk, shear and Young's moduli", "method": {"name": "small strains, starting from the crystal as relaxed in LDA", "program": "our DFT code", "run_in": "LDA", "as_run": ["Our DFT code strained the relaxed crystal, in LDA."], "in_general": "The cell is strained slightly along each independent direction, its atoms are relaxed, and the elastic constants are read from the stresses, in the ground state's own method and magnetic order. The moduli are Hill's means for a dense polycrystal at 0 K. They say how a perfect crystal gives at first, and nothing of when it yields or breaks. Our DFT code, VASP or ABINIT gives the forces and stresses, and our own scripts fit the constants to them. Outside our DFT code they also relax the atoms, and they correct VASP's stress for its cutoff."}, "notes": ["Our DFT code strained the relaxed crystal, in LDA."], "values": {"bulk_modulus_in_GPa": 69, "shear_modulus_in_GPa": 37, "Young's_modulus_in_GPa": 93}, "structure": {"cell": {"a": 10.013}, "sites": [["Bi", "24f", 0.0136, 0.1751, 0.3201], ["Ti", "2a", 0, 0, 0], ["O", "8c", 0.194, 0.194, 0.194], ["O", "8c", 0.3956, 0.3956, 0.3956], ["O", "24f", 0.0109, 0.3678, 0.7547]], "relaxed_in": "LDA", "starting_structure": "a calculated one from the Materials Project"}, "notes_on_the_results": {"notes": ["Elastic constants in GPa (atoms relaxed under strains of about 1%): C₁₁ = 140, C₁₂ = 32.9, C₄₄ = 28.2.", "A polycrystal, by Hill's mean: bulk modulus 68.7 GPa, shear modulus 36.6 GPa, Young's modulus 93.3 GPa, Poisson's ratio 0.27."]}, "run_times": {"this_calculation": ["Our DFT code, LDA relaxation in a fixed cell for the elastic constants, 2 runs (33 atoms, 32 k-points): 48 s (8 steps) and 57 s (9 steps) on 16 vCPUs (AMD EPYC).", "Our DFT code, LDA relaxation in a fixed cell for the elastic constants (33 atoms, 32 k-points, 3 steps): 50 s on 4 vCPUs (AMD EPYC).", "Together these used 31 vCPU-minutes."]}}